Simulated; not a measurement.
{"material": "amorphous Al₅₅Ti₃₀Y₁₅ oxide", "nominal_atomic_percent": {"Al": 20.75, "O": 62.26, "Ti": 11.32, "Y": 5.66}, "how_its_cells_were_made": "The learned potential PET-MAD-S 1.6 cooled 6 melts of about 98 atoms (starting temperature 3300 to 3600 K) at 72 to 79 K/ps, with its pressure corrected to DFT's, to 45% of their starting temperature, and then to 300 K in a few ps. VASP, in r²SCAN+rVV10 without spin, then relaxed each glass's atoms and volume at 0 K. Springs kept the hot anions from pairing. So fast a quench leaves more disorder than a real glass has, and the composition may really crystallise or unmix.", "cell": "Number 4 of 6. One cell's values scatter about the glass's.", "atoms_in_the_cell": {"Al": 21, "O": 63, "Ti": 12, "Y": 5}, "structure": {"method": "A learned potential's quench, last relaxed in r²SCAN+rVV10 by our DFT code.", "cubic_cell_side_angstrom": 10.445, "positions_angstrom": {"Al": [[7.15, 7.1, 3.82], [9.67, 9.05, 4.57], [8.63, 7.08, 6.31], [2.23, 5.05, 2.82], [4.47, 1.95, 6.03], [7.13, 1.82, 0.91], [9.49, 0.37, 7.46], [3.83, 9.35, 6.5], [6.87, 0.41, 6.81], [5.03, 5.47, 4.63], [6.61, 8.45, 8.0], [2.63, 2.69, 1.2], [7.06, 2.8, 8.16], [1.8, 1.85, 6.23], [9.82, 1.98, 1.14], [2.74, 4.66, 5.99], [4.16, 8.2, 3.78], [1.29, 8.19, 2.68], [5.82, 2.74, 3.2], [9.8, 5.92, 2.63], [1.57, 7.64, 6.11]], "O": [[5.93, 4.35, 8.66], [8.22, 1.58, 7.35], [6.14, 0.25, 1.4], [2.32, 8.81, 7.37], [0.6, 1.79, 7.57], [9.65, 0.05, 5.65], [7.31, 5.79, 0.24], [2.91, 4.47, 1.25], [6.71, 6.19, 5.46], [1.17, 3.59, 5.68], [5.32, 6.89, 3.58], [1.84, 6.62, 2.06], [3.18, 2.96, 6.7], [10.42, 9.87, 8.67], [6.52, 1.84, 9.67], [5.16, 9.66, 3.81], [10.05, 5.21, 1.03], [3.41, 1.14, 1.46], [8.25, 8.07, 4.91], [7.21, 4.04, 6.64], [0.52, 4.87, 3.45], [8.18, 5.72, 3.31], [3.42, 9.04, 9.99], [7.17, 8.3, 2.35], [0.7, 9.61, 1.56], [9.06, 3.02, 4.91], [0.86, 8.35, 4.57], [5.69, 3.01, 1.49], [8.81, 0.57, 0.78], [0.97, 2.27, 0.37], [10.17, 7.81, 6.94], [2.63, 0.66, 8.82], [9.24, 5.54, 5.78], [5.18, 6.88, 0.78], [9.85, 5.95, 9.02], [7.13, 0.49, 5.01], [8.61, 3.71, 8.77], [1.37, 4.11, 8.79], [4.53, 5.15, 6.33], [8.74, 8.21, 0.02], [7.68, 7.0, 7.78], [5.76, 1.8, 7.14], [3.45, 2.77, 9.93], [2.11, 2.93, 2.91], [6.19, 8.68, 9.76], [3.3, 5.06, 4.24], [7.95, 9.59, 7.61], [8.48, 3.1, 0.85], [8.86, 10.03, 3.26], [5.48, 9.59, 7.09], [1.72, 5.97, 6.56], [9.95, 1.94, 2.88], [3.32, 0.54, 6.0], [3.46, 8.04, 5.38], [5.23, 7.19, 7.99], [0.99, 7.84, 9.66], [6.15, 4.19, 4.08], [1.26, 1.3, 4.66], [9.92, 7.7, 2.58], [4.64, 2.02, 4.27], [7.29, 1.7, 2.97], [2.89, 8.92, 2.87], [3.46, 6.03, 9.5]], "Ti": [[6.03, 5.56, 7.32], [1.8, 2.41, 9.09], [6.69, 10.19, 3.05], [7.87, 4.51, 5.01], [4.38, 7.54, 9.67], [9.42, 9.36, 1.45], [0.61, 3.0, 3.95], [8.71, 1.25, 4.41], [9.78, 7.81, 8.84], [1.8, 9.48, 8.99], [8.71, 4.72, 10.28], [6.92, 7.59, 0.62]], "Y": [[10.21, 4.29, 7.3], [1.45, 5.79, 10.31], [4.93, 4.58, 0.15], [3.02, 0.61, 3.49], [4.59, 0.7, 10.14]]}}, "density": {"method": "The volume that VASP's r²SCAN+rVV10 gave after the learned potential's quench.", "known_error": "It was 4% from the measured density (root mean square) in 45 oxide glasses and dense films.", "g_per_cm3": 3.78}, "thermal_conductivity": {"method": "Calculated by the harmonic theory of Allen and Feldman, in r²SCAN+rVV10 without spin, by our plane-wave PAW DFT code. That relaxed the cell's atoms again at its volume, to 0.003 eV/Å, and found its force constants by perturbation theory, at 500 eV and Γ. They were interpolated to 4×4×4 wavevectors, with the long-ranged forces of the Born charges. A mode's diffusivity sums its couplings to the others by the heat flux, and we gave that sum's delta function a Gaussian's standard deviation of 1.4 meV, which is four spacings of the lower half of the modes. The modes have Bose–Einstein statistics, and the structure is frozen at every temperature. Anharmonicity, the long free paths of sound waves, any electrons' heat and a film's interfaces are left out.", "known_error": "It usually reads low, and it failed its check on films. For about 55 bulk oxide glasses at room temperature, it gave a median 0.8 of the measured value, and 0.65 to 1.1 for eight in ten. About a quarter of those were measured as diffusivities, which we multiplied by our own heat capacities. For 19 oxide and nitride films the median was 0.8 too, but that range was 0.5 to 1.6, and it predicted the changes between one laboratory's films no better than assuming none. In–Zn and In–Ga–Zn oxides read 0.45 to 0.75, and no oxide of Hf or Zr could be checked. Other temperatures are nearly unchecked, and the cold values can be much lower still, as Si₃N₄'s was at 100 K.", "cautions": ["Some of these results are doubtful; see the notes after them."], "at_300_k_w_per_m_k": 1.21, "along_x_y_and_z_at_300_k_w_per_m_k": [1.23, 1.27, 1.15], "by_temperature_w_per_m_k": {"100 K": 0.504, "150 K": 0.764, "200 K": 0.962, "250 K": 1.11, "300 K": 1.21, "400 K": 1.35, "500 K": 1.43, "600 K": 1.48}, "notes_on_the_results": {"cautions": ["In this cell, some interpolated modes away from Γ are imaginary, and are left out.", "In this cell, halving or doubling the Gaussian changes the value at 100 K by 11%."]}}, "dielectric_response": {"method": "Perturbation theory in r²SCAN+rVV10 by our DFT code, on a shifted 2×2×2 mesh, with the ions' part from the harmonic modes at Γ. One soft mode can dominate that part in a cell.", "known_error": "These weren't themselves checked against measurements. In 356 oxide cells both constants were a median 2% above those of a method in VASP, whose static constant erred by about 25% against measured oxides. That one was 1.6 to 1.8 times too high for five of nine films with much La or Zr, and only 0.4 to 0.6 of the four highest measured constants, those of Nb₂O₅, SrTa₂O₆, LaLuO₃ and a bismuth borate.", "electronic_dielectric_constant": 3.81, "static_dielectric_constant": 15.7, "mean_born_charges_e": {"Al": 2.94, "O": -2.16, "Ti": 4.54, "Y": 3.94}}, "run_times": ["r²SCAN+rVV10 relaxation, perturbation theory with a field and Allen–Feldman sums in our DFT code (101 atoms): 430 s on 16 vCPUs (AMD EPYC)."]}